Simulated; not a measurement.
{"formula": "CaPd2Ga", "space_group": "R-3m", "property": "relaxed structure and formation energy", "method": {"name": "r²SCAN", "program": "dft", "known_error": "On alloys and other crystals with few anions or none in our tests, it missed measured formation enthalpies by 0.05 eV per atom and volumes by 1.5% on average. Its competing phases and elements may have used any of our builds. Put on one zero, their energies agreed within 0.13 meV per atom in nine of ten, but about one magnetic run in fifty ended in another state."}, "notes": ["A learned potential took the relaxation's first steps, and DFT finished it. No distortion of lower symmetry was looked for, except any that an order of spins or orbitals brings, so the crystal may be unstable against one.", "The hull is built from a list of measured and predicted phases of these elements, in the same method. Most of those were relaxed by a learned potential and then loosely by DFT, which in a few left the potential's cell as it was.", "In our tests the cohesive energies of 22 transition metals missed by 0.4 eV per atom on average, and a compound carries its elements' errors in proportion.", "The states at the Fermi level are averaged over about 0.1 eV.", "The formation energy is relative to fcc Ca, fcc Pd (ferromagnetic in r²SCAN, unlike the real metal; the moments lower that metal by about 10 meV per Pd atom) and α-Ga."], "structure": {"cell": {"a": 4.365, "c": 14.443}, "sites": [["Ca", "3a", 0, 0, 0], ["Pd", "6c", 0, 0, 0.2044], ["Ga", "3b", 0, 0, 0.5]], "relaxed_in": "r²SCAN", "before_relaxation": {"source": "a calculated one from the Alexandria database", "space_group": "R-3m", "cell": {"a": 4.405, "c": 14.525}, "sites": [["Ca", "3a", 0, 0, 0], ["Pd", "6c", 0, 0, 0.2051], ["Ga", "3b", 0, 0, 0.5]]}}, "values": {"formation_energy_eV_per_atom": -0.731, "energy_above_hull_meV_per_atom": 82, "cohesive_energy_eV_per_atom": 4.01, "band_gap_eV": 0.0, "states_at_fermi_level_per_eV_per_atom": 0.44, "unenhanced_sommerfeld_coefficient_mJ_per_K2_per_mol_of_atoms": 1.03, "density_g_per_cm3": 6.75, "volume_Å3_per_atom": 19.86, "magnetic_order": "none", "dimensions_of_bonding": 3, "is_polar": false, "nearest_neighbours_Å": {"Pd–Ga": 2.58, "Ca–Pd": 2.95}, "neighbours": {"Ca": "8 Pd (2 at 2.95 and 6 at 3.13 Å) and 6 Ga at 3.48 Å", "Pd": "3 Ga at 2.58 Å, 3 Pd at 2.75 Å and 4 Ca (1 at 2.95 and 3 at 3.13 Å)", "Ga": "6 Pd at 2.58 Å and 6 Ca at 3.48 Å [distorted icosahedron]"}, "lowest_mixture_of_other_formulas": [{"formula": "Ca2Pd3Ga", "space_group": "R-3m", "share_of_atoms": 0.5, "formation_energy_eV_per_atom": -0.809, "structure_is_from": "Alexandria"}, {"formula": "CaPd3Ga2", "space_group": "Imma", "share_of_atoms": 0.5, "formation_energy_eV_per_atom": -0.818, "structure_is_from": "our own calculations"}], "energy_above_that_mixture_meV_per_atom": 82}, "notes_on_the_results": {"notes": ["Another structure of this formula, one from Alexandria in space group P6_3/mmc, lies 29 meV per atom below the crystal. That structure has a formation energy of −0.760 eV per atom and 19.4 Å³ per atom, and is listed with 8 atoms in its primitive cell. On its own mesh of k-points, that structure's gap is zero in r²SCAN.", "No lower state came from starting with parallel spins."]}, "run_times": {"relaxation_and_ground_state": ["The learned potential PET-MAD, first guess at the structure, which DFT may not use (4 atoms): 17 s on 4 vCPUs (Intel Xeon).", "r²SCAN single point, 4 runs (4 atoms): from 6 s (448 k-points, light settings) to 9 s (128 k-points, spin-polarised) on 4 vCPUs (Intel Xeon), summing to 31 s.", "r²SCAN relaxation (4 atoms, 675 k-points, 5 steps): 12 s on 4 vCPUs (Intel Xeon).", "r²SCAN relaxation (4 atoms, 2,700 k-points, 7 steps): 16 s on 16 vCPUs (Intel Xeon).", "r²SCAN single point with band energies (4 atoms, 675 k-points, bands at 292 k-points): 16 s on 4 vCPUs (Intel Xeon).", "Together these used 9.3 vCPU-minutes."]}}